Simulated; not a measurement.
{"material": "amorphous Ge₃₂Se₃₉Te₂₉", "nominal_atomic_percent": {"Ge": 32.0, "Se": 39.0, "Te": 29.0}, "how_its_cells_were_made": "A learned potential (a NEP) cooled 6 melts of about 100 atoms (starting temperature 1200 K) at 0.7 K/ps, under 0.3 GPa, and another, PET-MAD, annealed them. VASP, in r²SCAN+rVV10 without spin, then relaxed each glass's atoms and volume at 0 K. The melts were cooled under a load, which was chosen to bring six trial glasses near their measured densities. So fast a quench leaves more disorder than a real glass has, and the composition may really crystallise or unmix.", "cells": 6, "density": {"method": "The volume that VASP's r²SCAN+rVV10 gave after the learned potential's quench.", "known_error": "It was about 4% under the measured density in 32 chalcogenide glasses and films.", "g_per_cm3": 4.72}, "thermal_conductivity": {"method": "Calculated by the harmonic theory of Allen and Feldman, in r²SCAN+rVV10 without spin, by our plane-wave PAW DFT code. That relaxed each cell's atoms again at its volume, to 0.003 eV/Å, and found its force constants by perturbation theory, at 300 eV and Γ. They were interpolated to 4×4×4 wavevectors, with the long-ranged forces of the Born charges. Those forces are left out in cell 1, where the filled and empty levels at that k-point, which may be a defect's, lie within 0.5 eV, and the levels there are smeared by 0.05 eV. A mode's diffusivity sums its couplings to the others by the heat flux, and we gave that sum's delta function a Gaussian's standard deviation of 0.34 to 0.36 meV, which is four spacings of the lower half of the modes. The modes have Bose–Einstein statistics, and the structure is frozen at every temperature. Anharmonicity, the long free paths of sound waves, any electrons' heat and a film's interfaces are left out.", "known_error": "It usually reads low, and it failed its check on changes. For about 35 chalcogenide glasses and films at room temperature, it gave a median of about 0.75 of the measured value, and 0.6 to 1.15 for eight in ten. Most bulk selenides read about 0.7, as did Ge₂Sb₂Te₅, the best-measured film, while one laboratory's films and two Te-rich glasses mostly read high. It followed the changes among bulk Ge–Ga–Se glasses, but among like tellurides it did worse than assuming none. Other temperatures are unchecked, and many such glasses soften or crystallise below 600 K.", "numerical_tests": "In tests on about ten chalcogenide cells, another k-point moved the value at 300 K by up to 4%, and the recommended 500 eV by about 1% at most. Leaving out the Born charges' forces lowered it by 2 to 6%. VASP's force constants, with our own sum, gave 7% more in one cell. Twice the atoms moved GeSe₂'s by −1 ± 3%.", "at_300_k_w_per_m_k": 0.136, "its_standard_error_over_the_cells": 0.002, "by_cell_at_300_k_w_per_m_k": {"1": 0.135, "2": 0.138, "3": 0.138, "4": 0.142, "5": 0.125, "6": 0.139}, "thermal_diffusivity_at_300_k_mm2_per_s": 0.111, "by_temperature_w_per_m_k": {"100 K": 0.125, "150 K": 0.131, "200 K": 0.134, "250 K": 0.135, "300 K": 0.136, "400 K": 0.137, "500 K": 0.137, "600 K": 0.138}}, "minimum_thermal_conductivity": {"method": "Cahill and Pohl's formula, for comparison, with the speeds of sound from Voigt's averages of VASP's r²SCAN+rVV10 elastic constants. For those a learned potential proposed how the ions follow a strain.", "known_error": "It reads high. For about 35 chalcogenides, the value at 300 K was a median 1.3 times the measured one, and 1.1 to 2.1 for eight in ten. Such cells' Young's moduli average about 14% under the measured ones, so the speeds are probably a little low.", "longitudinal_and_transverse_speeds_km_per_s": [2.24, 1.23], "at_300_k_w_per_m_k": 0.26, "at_high_temperature_w_per_m_k": 0.26}, "thermodynamics": {"method": "Our harmonic sums over the same r²SCAN+rVV10 modes of our DFT code, at constant volume.", "known_error": "They weren't checked against measurements. They leave out anharmonicity, expansion, the glass transition and the configurational entropy.", "heat_capacity_j_per_g_k": {"100 K": 0.197, "150 K": 0.231, "200 K": 0.247, "250 K": 0.256, "300 K": 0.261, "400 K": 0.267, "500 K": 0.269, "600 K": 0.271}, "vibrational_entropy_at_300_k_j_per_k_and_mole_of_atoms": 42.8, "zero_point_energy_mev_per_atom": 25.1}, "vibrations": {"method": "Our sums over the same harmonic r²SCAN+rVV10 modes and Allen–Feldman diffusivities of our DFT code, with the cells pooled. A participation ratio is 1 where all atoms share a mode's energy equally.", "known_error": "They weren't checked against measurements. In four cells of various glasses, VASP's wavenumbers agreed within about 5 cm⁻¹ (root mean square). So small a cell describes the lowest band poorly, and overstates a localised mode's participation ratio.", "columns": ["per cent of the modes", "their mean diffusivity in mm²/s", "per cent of the conductivity at 300 K", "their mean participation ratio at Γ", "per cent of the infrared intensity at Γ, by the Born charges of cells 2, 3, 4, 5 and 6"], "by_wavenumber_per_cm": {"0 to 20": [2.7, 0.474, 12.0, 0.35, 0.4], "20 to 40": [9.3, 0.279, 24.6, 0.41, 1.4], "40 to 60": [11.8, 0.198, 22.2, 0.44, 2.3], "60 to 80": [12.8, 0.145, 17.4, 0.44, 3.2], "80 to 100": [10.9, 0.105, 10.7, 0.41, 4.3], "100 to 120": [6.5, 0.068, 4.1, 0.31, 3.9], "120 to 140": [3.9, 0.033, 1.2, 0.2, 3.3], "140 to 160": [4.6, 0.018, 0.8, 0.13, 3.9], "160 to 180": [5.2, 0.019, 0.9, 0.12, 4.3], "180 to 200": [4.4, 0.015, 0.6, 0.1, 6.5], "200 to 220": [4.5, 0.017, 0.7, 0.09, 9.6], "220 to 240": [5.1, 0.021, 0.9, 0.1, 15.0], "240 to 260": [6.5, 0.037, 2.0, 0.16, 21.0], "260 to 280": [5.7, 0.026, 1.2, 0.13, 9.9], "280 to 300": [4.5, 0.019, 0.7, 0.1, 8.0], "300 to 320": [1.6, 0.006, 0.1, 0.05, 2.9], "320 to 340": [0.1, 0.0, 0.0, 0.02, 0.1]}}, "dielectric_response": {"method": "Perturbation theory in r²SCAN+rVV10 by our DFT code, on one shifted k-point, with the ions' part from the harmonic modes at Γ. One soft mode can dominate that part in a cell, so these are medians over cells 2, 3, 4, 5 and 6.", "known_error": "These weren't checked against measurements, and defect levels in a quenched cell's gap can inflate them. In 99 chalcogenide cells the electronic constant was a median 6% above that of a method in VASP, and the static one 9%. In cells 2, 3, 4, 5 and 6, the program warned that the k-points may be too few for this response.", "electronic_dielectric_constant": 9.37, "static_dielectric_constant": 15.5, "mean_born_charges_e": {"Ge": 2.29, "Se": -1.54, "Te": -0.49}}, "run_times": ["r²SCAN+rVV10 relaxation, perturbation theory and Allen–Feldman sums in our DFT code (100 atoms): 1,117 s on 16 vCPUs (AMD EPYC).", "r²SCAN+rVV10 relaxation, perturbation theory with a field and Allen–Feldman sums in our DFT code, 5 runs (100 atoms): 1,140 to 2,536 s each on 16 vCPUs (AMD EPYC)."]}